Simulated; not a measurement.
{"material": "amorphous SiO₂/largely crystalline HfO₂ with an oxide layer of 75% La and 25% Nb", "family": "dipole layers between amorphous silica and largely crystalline hafnia", "design": {"dopant": "Nb", "codopant": "La", "share": 75}, "added_cations_1e14_per_cm2": {"La": 5.44, "Nb": 1.81}, "method": "Learned potentials made this structure. NEP89 quenched the two films, and PET-MAD relaxed them, and then, with every mass set to 25 u, melted the middle of the stack at 5000 K, held it at 3200 K for 4.5 ps, cooled it to 1400 K in 9 ps and then to 100 K, and relaxed it. r²SCAN at 500 eV (PAW, Γ point, dipole correction) then relaxed it for up to 12 steps, towards 0.12 eV/Å. Atoms tagged 0 stayed where the potentials put them, and those tagged 2 moved as one body. The undoped stacks' and crystalline oxides' values were calculated beforehand in the DFT code, with the same PAW files. A threshold shift is the vacuum step of a blank, which is the same stack with a layer of HfO₂, less this stack's.", "check_against_measurements": "This method missed its check: for six elements, differences between mean shifts were 0.32 V off, where 0.25 was allowed and predicting no change gives 0.44. That supports a large change's direction, and not its size. The other quantities are unchecked. No measured shift was compared for Nb.", "limits": "There is no silicon channel, gate metal or fixed charge, and the layer was put at the interface by hand. The potentials have no explicit long-range electrostatics. PET-MAD's energies favour large dipoles more than r²SCAN's do, so it probably exaggerates differences between layers. The slab's free faces can set its gap. The melt's height is fixed by an assumed volume for each oxide, which the added thickness mostly repeats.", "note": "This is one small glass. Its step scatters from glass to glass by 0.6 to 1.2 V, depending on the layer, so only the mean of many is a prediction. A state's shares are as the DFT code divides it among the atoms, and another division would give other shares.", "zero_of_the_shifts": "The blank only adds HfO₂ to HfO₂, which should shift nothing, yet its vacuum step lies 0.26 ± 0.05 V from that of the stack with no layer, for an unknown cause. So the zero of these shifts is unsure by about that much, and those from the blank were mostly more negative than the measured ones.", "threshold_shift_of_all_cells_V": {"mean": -0.548, "standard_error": 0.065, "cells": 128, "mean_from_the_stack_with_no_layer": -0.283}, "r2SCAN": {"vacuum_step_hafnia_less_silica_eV": -0.97, "slab_gap_eV": 3.874, "highest_filled_state_shares": {"O": 0.95, "Si": 0.01, "Hf": 0.02, "La": 0.01, "Nb": 0.01}, "lowest_empty_state_shares": {"O": 0.33, "Si": 0.02, "Hf": 0.04, "La": 0.02, "Nb": 0.6}, "threshold_shift_V": -1.033, "largest_force_left_eV_per_angstrom": 0.303, "dopants": {"La": {"effective_coordination_number": 5.88, "oxygen_bond_angstrom": 2.477, "share_of_its_oxygens_on_Si": 0.42, "share_of_its_oxygens_on_Hf": 0.62}, "Nb": {"effective_coordination_number": 5.19, "oxygen_bond_angstrom": 1.949, "share_of_its_oxygens_on_Si": 0.36, "share_of_its_oxygens_on_Hf": 0.73}}, "Si_O_Si_bridges": 42, "oxygens_on_one_Si": 12, "O_O_bonds": 0}, "structure_from_the_learned_potentials": {"cell_angstrom": [10.5, 10.5, 30.0], "elements": "O O Si O Si Si Si O O O O Si O O O O O O O Si O Si O Si O Si Si O O Si O Si O O O O O Si O O Si O Si Si O O Si O O O O Si Si O O O Si O Si O O O O O O O O Si O Si Si O Hf O O Hf O Hf O O Hf O Hf O O O O O Hf Hf O O Hf O O O O Hf O O Hf O O O O O O O Hf Hf O O O O Hf O Hf O Hf Hf O O Hf Hf Hf O O Hf O O Hf O Hf O O O O Hf O Hf O O O O O O O La O La La O La O O O O La Nb O O La O O Nb O", "tags": "0111000110110110100101010110110110111100010001011111101100011000100111012211111112222121122112112121121111221221212222211222112122222111221121211111111111111111111111", "positions_angstrom": [[1.367, 3.552, 9.046], [0.751, 5.614, 10.409], [6.949, 4.801, 9.575], [7.261, 5.621, 13.173], [2.68, 0.043, 7.251], [1.785, 3.06, 7.55], [7.221, 2.867, 5.935], [4.895, 10.153, 12.318], [8.717, 9.642, 11.038], [1.906, 1.447, 7.483], [6.62, 0.923, 11.007], [4.511, 8.617, 12.2], [5.672, 4.278, 8.638], [0.952, 8.191, 14.12], [5.738, 7.554, 12.42], [3.459, 10.0, 8.597], [4.664, 4.992, 12.346], [0.466, 3.497, 6.625], [2.461, 7.602, 8.577], [3.748, 3.658, 12.455], [6.526, 1.433, 5.534], [2.331, 7.381, 13.685], [8.234, 2.994, 7.287], [7.798, 0.195, 10.199], [9.153, 5.465, 6.557], [5.988, 5.91, 12.229], [8.918, 2.586, 10.832], [6.089, 9.77, 6.768], [8.841, 1.374, 9.753], [5.647, 1.086, 12.332], [8.081, 5.749, 8.876], [10.332, 9.403, 10.826], [2.477, 3.772, 11.425], [5.876, 3.805, 6.148], [10.344, 3.298, 11.04], [10.375, 7.936, 11.502], [6.327, 5.809, 10.649], [1.179, 4.054, 10.524], [10.291, 7.312, 7.87], [7.688, 7.738, 7.346], [4.943, 3.433, 7.459], [3.192, 3.595, 13.959], [8.811, 6.591, 7.678], [9.366, 3.856, 6.405], [3.839, 0.305, 6.104], [3.822, 8.387, 10.742], [5.399, 0.698, 6.5], [0.931, 1.414, 17.835], [8.9, 1.814, 12.331], [6.857, 5.692, 17.213], [3.548, 8.386, 13.488], [0.549, 6.481, 11.747], [6.073, 4.8, 16.084], [5.242, 8.067, 8.558], [7.747, 3.639, 10.445], [2.948, 2.691, 16.371], [3.756, 8.474, 9.129], [8.5, 3.417, 5.016], [6.584, 8.789, 7.935], [4.617, 2.326, 12.063], [2.412, 6.174, 14.729], [1.533, 9.385, 6.955], [3.312, 3.668, 7.248], [7.314, 9.8, 8.984], [6.44, 1.236, 13.702], [0.505, 9.265, 9.348], [5.182, 1.82, 7.69], [10.233, 0.972, 12.938], [0.889, 4.242, 15.632], [0.426, 9.474, 15.054], [1.046, 8.33, 8.134], [0.474, 0.125, 11.718], [8.354, 9.66, 23.45], [4.856, 0.596, 24.977], [10.443, 4.194, 19.089], [10.122, 3.287, 20.825], [6.955, 9.067, 18.994], [2.974, 2.972, 20.837], [8.74, 2.148, 19.869], [4.834, 3.804, 21.35], [1.018, 2.07, 15.927], [10.101, 5.528, 23.169], [1.349, 4.409, 23.454], [3.104, 0.272, 23.166], [3.102, 5.52, 23.159], [6.282, 3.738, 19.02], [10.104, 0.278, 23.158], [3.351, 6.557, 19.755], [0.802, 6.517, 16.149], [6.603, 6.996, 24.551], [1.351, 0.594, 24.978], [6.297, 1.208, 20.311], [6.702, 8.062, 20.749], [1.349, 3.037, 24.928], [7.486, 8.663, 15.46], [1.064, 7.083, 20.551], [4.848, 3.038, 24.932], [7.885, 0.294, 19.499], [3.101, 2.994, 22.972], [8.25, 9.576, 21.343], [6.681, 3.075, 20.839], [8.35, 5.848, 24.984], [2.732, 9.267, 19.026], [4.954, 5.387, 15.064], [1.428, 4.364, 21.265], [1.418, 9.549, 21.292], [10.102, 8.251, 22.971], [6.602, 8.249, 22.968], [4.903, 5.499, 18.821], [10.103, 6.998, 24.556], [4.853, 5.847, 24.973], [4.566, 10.226, 16.865], [10.104, 3.002, 22.97], [0.178, 6.598, 18.001], [3.103, 6.993, 24.547], [3.103, 8.246, 22.963], [10.104, 1.745, 24.552], [6.604, 0.277, 23.16], [6.604, 1.743, 24.556], [1.37, 0.412, 19.434], [9.359, 6.147, 15.479], [8.354, 0.595, 24.978], [1.352, 9.66, 23.45], [3.103, 1.743, 24.556], [10.034, 8.396, 20.794], [1.06, 1.839, 20.803], [8.352, 8.29, 24.924], [2.968, 8.198, 20.82], [4.852, 8.288, 24.921], [8.355, 3.036, 24.926], [4.852, 4.405, 23.453], [6.604, 5.524, 23.162], [8.353, 4.412, 23.456], [7.354, 1.163, 17.708], [7.174, 3.709, 15.623], [8.343, 4.191, 21.381], [1.355, 8.288, 24.922], [4.854, 9.659, 23.45], [4.831, 8.941, 21.207], [1.512, 5.554, 19.216], [1.355, 5.847, 24.98], [0.505, 2.096, 13.757], [6.598, 2.998, 22.975], [3.299, 1.347, 19.697], [10.113, 8.663, 16.166], [1.424, 0.15, 15.375], [6.023, 6.331, 20.185], [4.757, 1.852, 17.987], [9.436, 2.232, 15.951], [9.288, 4.051, 14.193], [8.47, 7.574, 13.763], [3.232, 4.11, 19.235], [8.295, 7.563, 17.509], [2.06, 6.743, 12.237], [4.834, 4.136, 17.035], [9.746, 10.233, 13.999], [2.425, 5.52, 17.232], [8.508, 3.41, 17.737], [3.205, 4.476, 15.704], [2.269, 8.154, 16.4], [4.796, 7.279, 17.683], [7.566, 0.462, 15.463], [10.113, 5.792, 12.836], [9.98, 9.892, 19.377], [3.674, 8.708, 17.406], [8.599, 7.279, 20.1]]}, "structure_after_r2SCAN": {"cell_angstrom": [10.5, 10.5, 30.0], "elements": "O O Si O Si Si Si O O O O Si O O O O O O O Si O Si O Si O Si Si O O Si O Si O O O O O Si O O Si O Si Si O O Si O O O O Si Si O O O Si O Si O O O O O O O O Si O Si Si O Hf O O Hf O Hf O O Hf O Hf O O O O O Hf Hf O O Hf O O O O Hf O O Hf O O O O O O O Hf Hf O O O O Hf O Hf O Hf Hf O O Hf Hf Hf O O Hf O O Hf O Hf O O O O Hf O Hf O O O O O O O La O La La O La O O O O La Nb O O La O O Nb O", "tags": "0111000110110110100101010110110110111100010001011111101100011000100111012211111112222121122112112121121111221221212222211222112122222111221121211111111111111111111111", "positions_angstrom": [[1.367, 3.552, 9.046], [0.547, 5.564, 10.491], [6.939, 4.812, 9.57], [7.12, 5.543, 13.206], [2.68, 0.043, 7.251], [1.785, 3.06, 7.55], [7.221, 2.867, 5.935], [4.776, 10.14, 12.392], [8.663, 9.668, 11.037], [1.906, 1.447, 7.483], [6.481, 0.872, 10.988], [4.524, 8.576, 12.203], [5.672, 4.278, 8.638], [1.219, 8.675, 13.784], [5.824, 7.575, 12.353], [3.459, 10.0, 8.597], [4.587, 5.005, 12.342], [0.466, 3.497, 6.625], [2.461, 7.602, 8.577], [3.645, 3.684, 12.476], [6.526, 1.433, 5.534], [2.257, 7.425, 13.657], [8.234, 2.994, 7.287], [7.72, 0.202, 10.213], [9.153, 5.465, 6.557], [5.921, 5.9, 12.201], [8.861, 2.574, 10.808], [6.089, 9.77, 6.768], [8.725, 1.389, 9.719], [5.525, 1.084, 12.32], [8.081, 5.749, 8.876], [10.279, 9.41, 10.818], [2.404, 3.803, 11.424], [5.876, 3.805, 6.148], [10.321, 3.193, 11.01], [10.291, 7.939, 11.465], [6.283, 5.8, 10.634], [1.106, 4.044, 10.525], [10.291, 7.312, 7.87], [7.688, 7.738, 7.346], [4.943, 3.433, 7.459], [3.027, 3.653, 13.96], [8.811, 6.591, 7.678], [9.366, 3.856, 6.405], [3.839, 0.305, 6.104], [3.831, 8.369, 10.742], [5.399, 0.698, 6.5], [0.432, 1.554, 17.937], [8.765, 1.813, 12.29], [6.456, 5.694, 17.276], [3.678, 8.115, 13.488], [0.405, 6.483, 11.817], [5.631, 4.834, 16.151], [5.242, 8.067, 8.558], [7.72, 3.665, 10.458], [2.559, 2.71, 16.369], [3.756, 8.474, 9.129], [8.5, 3.417, 5.016], [6.584, 8.789, 7.935], [4.494, 2.333, 12.085], [2.023, 6.28, 14.763], [1.533, 9.385, 6.955], [3.312, 3.668, 7.248], [7.314, 9.8, 8.984], [6.357, 1.275, 13.66], [0.505, 9.265, 9.348], [5.182, 1.82, 7.69], [10.075, 0.959, 12.911], [0.605, 4.265, 15.577], [0.31, 9.439, 14.88], [1.046, 8.33, 8.134], [0.38, 0.173, 11.689], [7.811, 9.713, 23.507], [4.313, 0.648, 25.034], [9.912, 4.287, 19.142], [9.59, 3.361, 20.879], [6.444, 9.115, 19.048], [2.439, 3.031, 20.896], [8.218, 2.204, 19.946], [4.305, 3.857, 21.401], [0.63, 2.097, 16.002], [9.558, 5.581, 23.226], [0.807, 4.462, 23.511], [2.561, 0.325, 23.223], [2.559, 5.572, 23.216], [5.761, 3.784, 19.083], [9.561, 0.33, 23.215], [2.83, 6.63, 19.815], [0.389, 6.392, 16.177], [6.061, 7.048, 24.608], [0.809, 0.647, 25.036], [5.781, 1.254, 20.342], [6.166, 8.124, 20.798], [0.806, 3.089, 24.986], [7.304, 8.762, 15.634], [0.539, 7.15, 20.618], [4.306, 3.09, 24.989], [7.38, 0.347, 19.54], [2.559, 3.046, 23.029], [7.727, 9.635, 21.394], [6.16, 3.119, 20.896], [7.808, 5.901, 25.042], [2.202, 9.317, 19.085], [4.557, 5.494, 15.136], [0.896, 4.43, 21.321], [0.874, 9.62, 21.349], [9.56, 8.304, 23.029], [6.06, 8.302, 23.025], [4.367, 5.543, 18.893], [9.561, 7.051, 24.614], [4.31, 5.899, 25.031], [4.058, 10.265, 16.973], [9.561, 3.054, 23.028], [-0.258, 6.711, 18.024], [2.561, 7.046, 24.604], [2.56, 8.298, 23.02], [9.562, 1.797, 24.609], [6.062, 0.329, 23.218], [6.061, 1.795, 24.613], [0.866, 0.487, 19.496], [8.897, 5.936, 15.638], [7.811, 0.647, 25.035], [0.81, 9.712, 23.507], [2.56, 1.795, 24.614], [9.512, 8.469, 20.853], [0.523, 1.906, 20.856], [7.81, 8.342, 24.981], [2.427, 8.264, 20.878], [4.309, 8.34, 24.978], [7.812, 3.089, 24.983], [4.31, 4.457, 23.51], [6.061, 5.577, 23.219], [7.81, 4.464, 23.513], [6.904, 1.226, 17.744], [6.662, 3.681, 15.692], [7.808, 4.249, 21.441], [0.812, 8.341, 24.98], [4.312, 9.711, 23.507], [4.297, 8.996, 21.258], [1.004, 5.628, 19.278], [0.812, 5.9, 25.037], [0.296, 2.044, 13.828], [6.055, 3.05, 23.032], [2.781, 1.405, 19.766], [9.948, 8.27, 15.585], [0.962, 0.14, 15.67], [5.511, 6.392, 20.23], [4.281, 1.885, 18.05], [9.046, 2.347, 15.96], [8.912, 4.056, 14.19], [8.215, 7.602, 13.886], [2.71, 4.16, 19.304], [7.86, 7.541, 17.615], [1.943, 6.702, 12.249], [4.364, 4.21, 17.084], [9.568, 10.199, 13.913], [1.987, 5.527, 17.294], [8.006, 3.499, 17.783], [2.814, 4.517, 15.7], [1.86, 8.171, 16.444], [4.351, 7.293, 17.75], [7.326, 0.568, 15.529], [9.958, 5.914, 12.979], [9.456, 9.936, 19.392], [3.204, 8.724, 17.502], [8.094, 7.333, 20.15]]}, "run_times": ["melt and quench of 2 cells with the learned potential PET-MAD, 64 runs (166 atoms): 2,450 to 6,468 s each on 4 vCPUs (AMD EPYC, Intel Xeon).", "r²SCAN relaxation, 128 runs (166 atoms): 124 to 1,191 s each on 16 vCPUs (AMD EPYC, Intel Xeon).", "HSE06 single point, 4 runs (166 atoms): 526 to 824 s each on 16 vCPUs (AMD EPYC, Intel Xeon)."]}